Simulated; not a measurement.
{"formula": "Cr2B3", "space_group": "Cmcm", "property": "phonon spectrum", "method": {"name": "harmonic phonons by finite displacements in r²SCAN", "program": "The DFT code for the forces and phonopy 4.13 for the interpolation, with our own scripts for the force constants and sums"}, "notes": ["Those differ slightly, which adds to the error of any difference between the runs, and can by itself fail a check.", "The force constants are from frozen waves at 14 distinct wavevectors, on a superlattice that is at least 8 Å across.", "Its magnetic state has less symmetry than its space group, as has any distortion that comes with it, which can split modes, and where it makes two kinds of one named point, the softer is listed.", "The electrons are smeared by 0.15 eV, which weakens any anomaly that comes from the Fermi surface.", "The zone's boundary is listed only where a wave doubles the cell.", "The k-points can move a metal's low modes far: in our tests a denser mesh raised one by half in one metal, and made a large imaginary one real in another.", "The dispersion's lines are in the reciprocal axes of the conventional cell, and run from Γ up to the wave that doubles the primitive cell. A point with * is interpolated, which is least sure for the lowest branches, and can make a real mode imaginary. On a superlattice under 10 Å across, a low mode with * can be off by half or more, as one was in our test of HfVGe. The moments make some equivalent directions unlike. Each line is only one of those, and its indices don't say which.", "r²SCAN can invent an imaginary mode in a magnetic metal: in our test it gave a stable ferromagnet (hcp Co) a large one, in two programs.", "A negative frequency is an imaginary one.", "Wavevectors q are in the reciprocal axes of the conventional cell. After ≡ comes the shortest equivalent one.", "The remaining notes are on the crystal's structure and ground state.", "r²SCAN puts the magnetic metals Cr, Fe and Co too low in energy beside many of their compounds, so one that has been made can seem unstable, most of all where that element is among its competing phases.", "r²SCAN can give a metal moments that are too large, or that the real one lacks, and can choose the wrong order."], "caution": "Some of these results are doubtful; see the notes after them.", "structure": {"cell": {"a": 3.012, "b": 18.014, "c": 2.935}, "sites": [["Cr", "4c", 0, 0.0731, 0.25], ["Cr", "4c", 0, 0.7964, 0.25], ["B", "4c", 0, 0.3813, 0.25], ["B", "4c", 0, 0.4762, 0.25], ["B", "4c", 0, 0.6722, 0.25]], "relaxed_in": "r²SCAN", "starting_structure": "a measured one from the Crystallography Open Database"}, "values": {"has_imaginary_modes": null, "most_imaginary_frequency_cm-1": null, "most_imaginary_at": null, "highest_frequency_cm-1": null, "optical_frequencies_at_gamma_cm-1": null, "frequencies_at_zone_boundary_cm-1": null, "dispersion_cm-1": null, "density_of_states": null, "mean_frequency_cm-1": null, "zero_point_energy_meV_per_atom": null, "vibrational_entropy_J_per_K_mol_atoms": null, "isochoric_heat_capacity_J_per_K_mol_atoms": null}, "ground_state": {"method": "r²SCAN", "program": "dft", "energy_above_hull_meV_per_atom": 12, "magnetic_order": "antiferromagnetic"}, "notes_on_the_results": {"notes": ["Harmonic force constants are symmetric, but those from this crystal's frozen waves depart from that by up to 2.2 eV/Å², where under 0.01 is usual. So the waves' forces are unsound, perhaps because the electrons didn't keep one state as the atoms moved, and they don't show whether the crystal would distort. None of the spectrum's numbers counts as a value.", "The imaginary modes weren't calculated again with more k-points, although too few can make one where the bands are steep.", "There are imaginary modes at 4 of the 14 wavevectors that were calculated. The lowest calculated mode is 472i cm⁻¹ at q = (1/4, 3/4, 1/4). It has 68% of its kinetic energy on Cr and 32% on B, and moves the atoms mostly along a. B moves furthest.", "The sums over the modes don't count as values, since they need every mode to be real. With every imaginary mode, which is 3.0% of all, taken as a real one of the same size, the sums over the zone give a mean frequency of 494 cm⁻¹, a zero-point energy of 91.8 meV per atom, and at 298 K an entropy of 12.3 and a heat capacity of 15.9 J/(K·mol of atoms). The lowest gap in the spectrum runs from 324 to 426 cm⁻¹.", "The forces are those of its calculated antiferromagnetic order at 0 K.", "The remaining notes are on the crystal's structure and ground state.", "In its magnetic order, a distortion strains the crystal by up to 0.2% and shifts atoms by up to 0.01 Å, which is averaged out in the structure that is given."], "on_the_method": {"known_error": "This calculation's forces are unsound, so the errors that the method had in our tests don't apply to it."}}, "run_times": {"this_property": ["r²SCAN single point, 175 runs (spin-polarised): from 65 s (20 atoms, 384 k-points) to 2.3 h (80 atoms, 96 k-points) on 16 vCPUs, summing to 40 h.", "r²SCAN single point, with its SCF unconverged, 4 runs (80 atoms, 96 k-points, spin-polarised): 98 min to 4.1 h each on 16 vCPUs (AMD EPYC), summing to 11 h.", "r²SCAN single point, 2 runs (80 atoms, 96 k-points, spin-polarised): 4.0 to 5.9 h each on 32 vCPUs (Intel Xeon).", "r²SCAN single point, 2 runs (80 atoms, 96 k-points, spin-polarised): 83 to 88 min each on 16 vCPUs (AMD EPYC).", "phonopy, phonon spectrum and thermal properties from given force constants (10 atoms): 3 s on 4 vCPUs (Intel Xeon).", "phonopy, phonon density of states from given force constants (10 atoms): 2 s on 4 vCPUs (Intel Xeon).", "phonopy, phonon dispersion from given force constants (10 atoms): 2 s on 4 vCPUs (Intel Xeon).", "Together these used 1178 vCPU-hours."]}}